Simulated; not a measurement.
{"formula": "CaZnCo2F8", "space_group": "Cmmm", "property": "lattice thermal conductivity", "of": {"temperature_K": 600}, "method": {"name": "the phonons' Boltzmann equation with three-phonon, four-phonon and isotope scattering but none by spins, and wave-like tunnelling between branches, on forces from r²SCAN+U", "program": "The DFT code, phono3py 4.13 and FourPhonon 1.3, with our own scripts for the force constants", "known_error": "In our tests near 300 K, some in PBEsol, crystals that were too anharmonic for this method or had imaginary modes came out at 0.3 to 4 times the measured value."}, "notes": ["The crystal is taken as perfectly ordered, and any mixing of its elements on one kind of site, as in a solid solution, would usually lower the conductivity, and greatly if their masses differ widely.", "An element's sites are numbered in the order in which the structure lists them.", "Wavevectors q are in the reciprocal axes of the conventional cell.", "The remaining notes are on the crystal's structure and ground state.", "In our tests on five chlorides and bromides, the gap in r²SCAN with a U was up to 1.5 eV too narrow. We have tested no fluoride, whose gap may be several eV too narrow.", "r²SCAN+U can choose the wrong magnetic order, or give one to a crystal that really has none."], "caution": "Some of these results are doubtful; see the notes after them.", "values": {"conductivity_W_per_m_K": null}, "structure": {"cell": {"a": 6.764, "b": 6.857, "c": 6.523}, "sites": [["Ca", "2a", 0, 0, 0], ["Zn", "2d", 0, 0, 0.5], ["Co", "4l", 0, 0.5, 0.2588], ["F", "4i", 0, 0.3212, 0], ["F", "4j", 0, 0.3027, 0.5], ["F", "8o", 0.2025, 0, 0.2707]], "relaxed_in": "r²SCAN+U (U = 2.3 eV on Co)", "starting_structure": "a calculated one from the Alexandria database"}, "ground_state": {"method": "r²SCAN+U", "program": "dft", "energy_above_hull_meV_per_atom": 37, "magnetic_order": "antiferromagnetic"}, "notes_on_the_results": {"notes": ["The conductivity isn't settled, since in displacements as large as thermal motion's at 600 K the cubic forces are 31.9% of the harmonic ones, and we trust force constants of the lattice at rest only up to 30%. The fitted force constants give no imaginary phonon.", "Its phonons' widths are on average 11.9% of their frequencies, where we trust this perturbation theory only up to 8%. Without four-phonon scattering, whose calculated rates are unsure once they are so high, the mean width would be 7.2%. The solution itself came to 2.10 W/(m K), as a mean over directions. That and the figures below may be far off, and count as no values. In our tests, crystals that were too anharmonic mostly came out at 0.4 to 0.9 times their measured conductivities, but CuI at 4 times. The force constants were fitted to the forces in 58 randomly displaced supercells, with Born charges found by perturbation theory with PBEsol+U, on the crystal as relaxed in that, with a U of 3.32 eV on Co.", "By direction, the solution came to 1.99 W/(m K) along a, 1.58 along b and 2.74 along c.", "The forces are those of the antiferromagnetic state that was calculated, at 0 K. Its spins or orbitals then have less symmetry than the crystal, so the fit averages the force constants over their domains, and misses the harmonic forces by 1.3%. Heat that the spins carry is left out, and so is their scattering of phonons. That scattering would lower the lattice's part, above all where the spins are disordered. In our test at 300 K, MnF₂, MnO and MnTe, and NiO and Fe₂O₃ with a U, came out at 0.7 to 1.4 times their measured conductivities, but Cr₂O₃ at 3.4 times.", "The heat capacity is 3.16 MJ/(m³ K). In displacements as large as classical thermal motion's, the cubic forces are 32% of the harmonic ones. The strongest bonds set that figure, which says little of a loosely held atom. Over all the modes, most of which carry little heat, the phonons' widths are on average 11.9% of their frequencies, and would be 7.2% without four-phonon scattering. Four-phonon collisions make 30% of the scattering of those that carry the heat.", "Half of the heat is carried by phonons below 77 cm⁻¹, and nine tenths below 234, in a spectrum that reaches 532. Half is carried by free paths of over 2.6 nm, in modes that hold 1.9% of the heat capacity. Half is carried by phonons that are faster than 2.7 km/s, and half by those that live longer than 0.94 ps. These medians follow whichever modes still carry the heat, so more scattering can raise them.", "By frequency, in steps of 50 cm⁻¹ from zero, the shares of the heat are 33, 28, 15, 10, 6, 4 and 2%, with 4% above 350. By branch, counted from the lowest at each wavevector, the first 6 carry 21, 22, 4, 12, 4 and 5%, and the other 30 together 32%.", "These are the 8 modes with the largest shares of the heat on this mesh of 686 wavevectors, each with its number of equivalent wavevectors, its frequency, speed and lifetime, and their joint share: branch 4 at q = (0, 0, 1/7), ×2, 49 cm⁻¹, 6.6 km/s, 8.6 ps, 4.4%; branch 2 at q = (1/7, 0, 0), ×2, 22 cm⁻¹, 3.1 km/s, 24 ps, 2.5%; branch 2 at q = (0, 0, 1/7), ×2, 23 cm⁻¹, 3.1 km/s, 22 ps, 2.4%; branch 4 at q = (1/7, 0, 1/7), ×4, 66 cm⁻¹, 6.2 km/s, 2.9 ps, 2.1%; branch 1 at q = (1/7, 1/7, 0), ×4, 28 cm⁻¹, 2.8 km/s, 13 ps, 1.9%; branch 2 at q = (1/7, 0, 1/7), ×4, 34 cm⁻¹, 3.3 km/s, 9.1 ps, 1.9%; branch 1 at q = (0, 1/7, 1/7), ×4, 25 cm⁻¹, 2.9 km/s, 11 ps, 1.8%; branch 4 at q = (0, 1/7, 1/7), ×4, 60 cm⁻¹, 5.7 km/s, 2.8 ps, 1.7%. The modes nearest Γ also stand for the longer waves that the mesh misses, so their shares, and those of the lowest frequencies, depend on the mesh. The four-phonon rates are sampled at random, so the lifetime and share of a mode that is scattered mostly that way can be far off.", "It would be 43% higher without four-phonon scattering, the same with one isotope of each element, and the same by relaxation times, which treat every collision as resisting the flow. Tunnelling between modes gives 37% of it, or 0.77 W/(m K), which is left out of the shares of the heat above. Our own correction for the longest sound waves, which phono3py's mesh samples poorly, gives 7% of the conductivity. In grains of 100 nm, whose walls scatter every phonon, it is 1.96 W/(m K), or 93% as much. That includes 0.77 W/(m K) of tunnelling, which was calculated again with the walls' scattering added to the modes' widths. Of the heat in those grains, tunnelling aside, half is carried below 90 cm⁻¹ and nine tenths below 248, and the lowest three branches carry 44%. With tunnelling, the conductivity within such a grain is 1.86 W/(m K) along a, 1.50 along b and 2.51 along c. Tunnelling isn't calculated again for the mean values without four-phonon scattering and with one isotope of each element, but is held at 0.77 W/(m K).", "By the fitted force constants, the lowest optical mode at Γ is 37 cm⁻¹, with 100% of its kinetic energy on F (47% on F3 and 36% on F1); and the lowest mode of the waves that double the cell, at the zone-boundary point q = (1, 0, 0), is 50 cm⁻¹, moving the atoms mostly along a, with 48% of its kinetic energy on F (21% on F3 and 14% on F2) and 40% on Ca. Under 40 cm⁻¹ the fit can be off by tens of cm⁻¹, and can hide a weak instability. A mode can be low because its atoms are heavy, so these shares needn't show which atom is held most loosely.", "At 600 K its phonons are strongly damped. Heat then also shifts their frequencies, which is left out, and can change the value by a third or more.", "A separate calculation of its harmonic spectrum, by frozen waves, found no imaginary mode at its own wavevectors."]}, "run_times": {"this_property": ["Drawing of randomly displaced supercells: 2 s on 4 vCPUs (Intel Xeon).", "r²SCAN+U single point, 62 runs (spin-polarised): from 42 s (72 atoms, 4 k-points) to 4.6 min (120 atoms, 2×2×2 k-mesh) on 16 vCPUs (AMD EPYC), summing to 1.9 h.", "PBEsol+U single point, 4 runs (24 atoms, spin-polarised): from 8 s (16 k-points, light settings) to 23 s (32 k-points) on 4 vCPUs, summing to 58 s.", "PBEsol+U single point (24 atoms, 120 k-points, spin-polarised): 15 s on 16 vCPUs (AMD EPYC).", "PBEsol+U search for the lowest filling of the orbitals, 2 runs (24 atoms, 12 k-points, spin-polarised, light settings): 15 to 98 s each on 4 vCPUs (Intel Xeon).", "PBEsol+U relaxation (24 atoms, 32 k-points, spin-polarised, 5 steps): 11 s on 16 vCPUs (AMD EPYC).", "PBEsol+U single point with band energies, 2 runs (24 atoms, 120 k-points, spin-polarised): 20 s (bands at 30 k-points) and 37 s (bands at 93 k-points) on 16 vCPUs (AMD EPYC).", "PBEsol+U DFPT permittivity and Born charges with their ground state (24 atoms, 32 k-points, further k-points of its own for the field's response, spin-polarised): 73 s on 16 vCPUs (AMD EPYC).", "phono3py and FourPhonon, phonon Boltzmann transport with three-phonon scattering and randomly sampled four-phonon processes, after a fit of force constants to given forces (12 atoms, 686 three-phonon q-points): 3.6 min on 16 vCPUs (AMD EPYC).", "Together these used 32 vCPU-hours."]}}